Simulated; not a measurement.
{"formula": "ScCoPdAl", "space_group": "F-43m", "property": "relaxed structure and formation energy", "method": {"name": "r²SCAN", "program": "dft", "known_error": "On magnetic metals in our tests, it missed measured formation enthalpies by 0.08 eV per atom and volumes by 2% on average. Its competing phases and elements may have used any of our builds. Put on one zero, their energies agreed within 0.13 meV per atom in nine of ten, but about one magnetic run in fifty ended in another state."}, "notes": ["A learned potential took the relaxation's first steps, and DFT finished it. No distortion of lower symmetry was looked for, except any that an order of spins or orbitals brings, so the crystal may be unstable against one.", "The hull is built from a list of measured and predicted phases of these elements, in the same method. Most of those were relaxed by a learned potential and then loosely by DFT, which in a few left the potential's cell as it was.", "In our tests the cohesive energies of 22 transition metals missed by 0.4 eV per atom on average, and a compound carries its elements' errors in proportion.", "The states at the Fermi level are averaged over about 0.1 eV.", "Our list of phases has no other structure of this formula, so none was compared.", "r²SCAN puts the magnetic metals Cr, Fe and Co too low in energy beside many of their compounds, so one that has been made can seem unstable, most of all where that element is among its competing phases. In our tests, the formation energies of CoSb, Co₂P, Zr₂Co, HfCo₂, FeGe, FeSi and Cr₃Si lay about 0.1 to 0.2 eV per atom above measured ones, but those of Pt's alloys with Cr or Fe (CrPt₃, FePt, FePt₃ and Fe₃Pt) lay about as far below.", "r²SCAN can give a metal moments that are too large, or that the real one lacks, and can choose the wrong order."], "structure": {"cell": {"a": 6.199}, "sites": [["Sc", "4a", 0, 0, 0], ["Co", "4c", 0.25, 0.25, 0.25], ["Pd", "4d", 0.75, 0.75, 0.75], ["Al", "4b", 0.5, 0.5, 0.5]], "relaxed_in": "r²SCAN", "before_relaxation": {"source": "a calculated one from the Open Quantum Materials Database", "space_group": "F-43m", "cell": {"a": 6.197}, "sites": [["Sc", "4a", 0, 0, 0], ["Co", "4c", 0.25, 0.25, 0.25], ["Pd", "4d", 0.75, 0.75, 0.75], ["Al", "4b", 0.5, 0.5, 0.5]]}}, "values": {"formation_energy_eV_per_atom": -0.698, "energy_above_hull_meV_per_atom": 24, "cohesive_energy_eV_per_atom": 4.81, "band_gap_eV": 0.0, "states_at_fermi_level_per_eV_per_atom": 0.34, "unenhanced_sommerfeld_coefficient_mJ_per_K2_per_mol_of_atoms": 0.81, "density_g_per_cm3": 6.62, "volume_Å3_per_atom": 14.89, "magnetic_order": "antiferromagnetic", "kind_of_order_is_decided_in_this_method": true, "net_moment_μB_per_formula_unit": 0.0, "dimensions_of_bonding": 3, "is_polar": false, "nearest_neighbours_Å": {"Co–Al": 2.68, "Sc–Co": 2.68, "Sc–Pd": 2.68}, "neighbours": {"Sc": "4 Co at 2.68 Å, 4 Pd at 2.68 Å and 6 Al at 3.10 Å", "Co": "4 Sc at 2.68 Å, 4 Al at 2.68 Å and 6 Pd at 3.10 Å", "Pd": "4 Sc at 2.68 Å, 4 Al at 2.68 Å and 6 Co at 3.10 Å", "Al": "4 Co at 2.68 Å, 4 Pd at 2.68 Å and 6 Sc at 3.10 Å"}, "lowest_mixture_of_other_formulas": [{"formula": "CoAl", "space_group": "Pm-3m", "share_of_atoms": 0.5, "formation_energy_eV_per_atom": -0.537, "structure_is_from": "the Materials Project"}, {"formula": "ScPd", "space_group": "Pm-3m", "share_of_atoms": 0.5, "formation_energy_eV_per_atom": -0.908, "structure_is_from": "the Materials Project"}], "energy_above_that_mixture_meV_per_atom": 24}, "notes_on_the_results": {"notes": ["The formation energy is relative to hcp Sc (ferromagnetic in r²SCAN, unlike the real metal; the moments lower that metal by about 40 meV per Sc atom), ferromagnetic fcc Co (lower in r²SCAN than its usual form), fcc Pd (ferromagnetic in r²SCAN, unlike the real metal; the moments lower that metal by about 10 meV per Pd atom) and fcc Al."]}, "run_times": {"relaxation_and_ground_state": ["The learned potential PET-OMat, first guess at the structure, which DFT may not use (4 atoms): 14 s on 4 vCPUs (AMD EPYC).", "r²SCAN single point, 6 runs: from 5 s (4 atoms, 9×9×9 k-mesh, light settings) to 29 s (8 atoms, 512 k-points, spin-polarised, light settings) on 4 vCPUs, summing to 73 s.", "r²SCAN single point, 2 runs (spin-polarised): 15 s (16 atoms, 256 k-points, light settings) and 33 s (8 atoms, 2,048 k-points) on 16 vCPUs.", "r²SCAN relaxation (4 atoms, 9×9×9 k-mesh, spin-polarised, 4 steps): 12 s on 4 vCPUs (AMD EPYC).", "r²SCAN relaxation, 2 runs (4 atoms, spin-polarised, 4 steps): 11 s (16×16×16 k-mesh) and 13 s (15×15×15 k-mesh) on 16 vCPUs (AMD EPYC).", "r²SCAN single point with band energies (8 atoms, 2,048 k-points, bands at 186 k-points, spin-polarised): 40 s on 16 vCPUs (AMD EPYC).", "Together these used 36 vCPU-minutes."]}}